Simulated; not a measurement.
{"formula": "BaY2O4", "space_group": "Pnma", "property": "electronic permittivity and Born charges", "method": {"name": "HSE06 perturbation theory, with the ions held, on the structure from r²SCAN", "program": "dft", "known_error": "In our tests of HSE06 on 19 crystals without moments, the electronic permittivity was typically 2% from the measured one, and at worst 35% too low."}, "notes": ["The indices and the reflectance, at normal incidence, hold well below the gap and above the vibrations, and the polarisability is by Clausius and Mossotti's relation. A single permittivity is a mean over directions, and the single index and the reflectance follow from the mean electronic permittivity. The principal indices are listed lowest first, and the birefringence is their spread.", "Tensors have x along a and y in the plane of a and b, and a Born tensor is that of the atom at its site's listed position, with a row for each direction of the field. An element's sites are numbered in the structure's order.", "The structure's stability wasn't tested in HSE06.", "The remaining notes are on the crystal's structure and ground state.", "The gap in r²SCAN is typically 20 to 30% too narrow, by our tests."], "caution": "The crystal's structure or ground state is in some doubt; see the notes after the results.", "structure": {"cell": {"a": 10.412, "b": 3.455, "c": 12.126}, "sites": [["Ba", "4c", 0.2468, 0.25, 0.149], ["Y", "4c", 0.0736, 0.25, 0.3888], ["Y", "4c", 0.078, 0.25, 0.8911], ["O", "4c", 0.0709, 0.25, 0.5742], ["O", "4c", 0.2906, 0.25, 0.8406], ["O", "4c", 0.384, 0.25, 0.5183], ["O", "4c", 0.4814, 0.25, 0.283]], "relaxed_in": "r²SCAN", "starting_structure": "a calculated one from the Materials Project"}, "values": {"electronic_permittivity": 3.81, "refractive_index": 1.95, "principal_refractive_indices": [1.941, 1.945, 1.966], "birefringence": 0.025, "reflectance_below_the_gap": 0.104, "electronic_polarisability_Å3_per_formula_unit": 12.6, "electronic_permittivity_tensor": [[3.77, 0, 0], [0, 3.87, 0], [0, 0, 3.78]], "born_charges_e": [{"site": "Ba", "mean": 2.67, "tensor": [[2.88, 0, 0.09], [0, 2.55, 0], [0.08, 0, 2.57]]}, {"site": "Y1", "mean": 3.75, "tensor": [[3.47, 0, -0.12], [0, 3.9, 0], [-0.14, 0, 3.89]]}, {"site": "Y2", "mean": 3.7, "tensor": [[3.53, 0, -0.21], [0, 4.03, 0], [-0.14, 0, 3.53]]}, {"site": "O1", "mean": -2.54, "tensor": [[-2.47, 0, -0.14], [0, -2.69, 0], [0, 0, -2.46]]}, {"site": "O2", "mean": -2.53, "tensor": [[-2.87, 0, -0.09], [0, -2.64, 0], [-0.08, 0, -2.09]]}, {"site": "O3", "mean": -2.52, "tensor": [[-2.36, 0, 0.12], [0, -2.68, 0], [0.12, 0, -2.51]]}, {"site": "O4", "mean": -2.52, "tensor": [[-2.18, 0, 0.27], [0, -2.46, 0], [0.37, 0, -2.93]]}]}, "ground_state": {"method": "r²SCAN", "program": "dft", "energy_above_hull_meV_per_atom": 0, "magnetic_order": "none"}, "notes_on_the_results": {"notes": ["The field's k-mesh was a little too coarse. So the response is corrected by two thirds of the change that r²SCAN shows from that mesh to a converged one, since HSE06's electronic permittivity changed by about that share in our tests. Uncorrected, its mean is 3.77.", "The remaining notes are on the crystal's structure and ground state.", "Learned potentials relaxed some other structures of this formula and put them higher, and DFT didn't calculate them, so one may still be lower."]}, "run_times": {"this_property": ["HSE06 single point (28 atoms, 6 k-points): 43 s on 16 vCPUs (AMD EPYC).", "HSE06 DFPT permittivity and Born charges with their ground state (28 atoms, 6 k-points): 7.0 min on 16 vCPUs (AMD EPYC).", "r²SCAN DFPT permittivity and Born charges with their ground state, 2 runs (28 atoms): 36 s (6 k-points) and 6.0 min (24 k-points, 24-point k-mesh for the field's response in a reduced basis) on 16 vCPUs (AMD EPYC).", "Together these used 3.8 vCPU-hours."]}}